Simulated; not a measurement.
{"formula": "Sc7In3N2", "space_group": "Cmmm", "property": "relaxed structure and formation energy", "method": {"name": "r²SCAN", "program": "dft", "known_error": "On alloys and other crystals with few anions or none in our tests, it missed measured formation enthalpies by 0.05 eV per atom and volumes by 1.5% on average. Its competing phases and elements may have used one too. Put on one zero, their energies agreed within 0.13 meV per atom in nine of ten, but about one magnetic run in fifty ended in another state."}, "notes": ["A learned potential took the relaxation's first steps, and DFT finished it. No distortion of lower symmetry was looked for, except any that an order of spins or orbitals brings, so the crystal may be unstable against one.", "The hull is built from a list of measured and predicted phases of these elements, in the same method. Most of those were relaxed by a learned potential and then loosely by DFT, which in a few left the potential's cell as it was.", "In our tests the cohesive energies of 22 transition metals missed by 0.4 eV per atom on average, and a compound carries its elements' errors in proportion.", "The states at the Fermi level are averaged over about 0.1 eV.", "A label such as Sc1 counts that element's sites, in the structure's order.", "The formation energy is relative to hcp Sc (ferromagnetic in r²SCAN, unlike the real metal; the moments lower it by about 40 meV per atom), tetragonal In and N₂ molecules.", "Our list of phases has no other structure of this formula, so none was compared."], "values": {"formation_energy_eV_per_atom": -1.117, "energy_above_hull_meV_per_atom": 34, "cohesive_energy_eV_per_atom": 4.86, "band_gap_eV": 0.0, "states_at_fermi_level_per_eV_per_atom": 0.47, "unenhanced_sommerfeld_coefficient_mJ_per_K2_per_mol_of_atoms": 1.11, "density_g_per_cm3": 5.11, "volume_Å3_per_atom": 18.59, "magnetic_order": "none", "dimensions_of_bonding": 3, "is_polar": false, "nearest_neighbours_Å": {"Sc–N": 2.2, "Sc–In": 3.06}, "neighbours": {"Sc1, Sc3 and Sc4": "2 N at 2.20 to 2.24 Å (177 to 180° apart), 8 Sc at 3.10 to 3.20 Å and 4 In at 3.06 to 3.18 Å", "Sc2": "1 N at 2.25 Å, 6 Sc (2 at 3.13, 2 at 3.17 and 2 at 3.27 Å) and 6 In (4 at 3.14 and 2 at 3.27 Å)", "In1": "12 Sc (4 at 3.13, 4 at 3.14 and 4 at 3.18 Å) [cuboctahedron]", "In2": "10 Sc at 3.06 to 3.27 Å and 2 In at 3.34 Å", "N": "6 Sc at 2.20 to 2.25 Å [NSc₆ octahedron]"}, "lowest_mixture_of_other_formulas": [{"formula": "Sc3InN", "space_group": "Pm-3m", "share_of_atoms": 0.833, "formation_energy_eV_per_atom": -1.271, "structure_is_from": "the Materials Project"}, {"formula": "ScIn", "space_group": "P4/mmm", "share_of_atoms": 0.167, "formation_energy_eV_per_atom": -0.556, "structure_is_from": "the Materials Project"}], "energy_above_that_mixture_meV_per_atom": 34}, "structure": {"cell": {"a": 4.481, "b": 22.636, "c": 4.399}, "sites": [["Sc", "2a", 0, 0, 0], ["Sc", "4i", 0, 0.1975, 0], ["Sc", "4i", 0, 0.3988, 0], ["Sc", "4j", 0, 0.0967, 0.5], ["In", "2c", 0.5, 0, 0.5], ["In", "4j", 0, 0.3047, 0.5], ["N", "4i", 0, 0.0983, 0]], "relaxed_in": "r²SCAN", "before_relaxation": {"source": "a calculated one from the Alexandria database", "space_group": "Cmmm", "cell": {"a": 4.502, "b": 22.714, "c": 4.424}, "sites": [["Sc", "2a", 0, 0, 0], ["Sc", "4i", 0, 0.1974, 0], ["Sc", "4i", 0, 0.3989, 0], ["Sc", "4j", 0, 0.0968, 0.5], ["In", "2c", 0.5, 0, 0.5], ["In", "4j", 0, 0.3046, 0.5], ["N", "4i", 0, 0.0984, 0]]}}, "notes_on_the_results": {"notes": ["No lower state came from starting with parallel or opposed spins."]}, "run_times": {"relaxation_and_ground_state": ["The learned potential PET-MAD, first guess at the structure, which DFT may not use (12 atoms): 14 s on 4 vCPUs (Intel Xeon).", "r²SCAN single point, 12 runs (12 atoms): from 9 s (144 k-points, light settings) to 30 s (144 k-points, spin-polarised, light settings) on 4 vCPUs (AMD EPYC), summing to 3.7 min.", "r²SCAN single point, 3 runs: from 14 s (12 atoms, 480 k-points) to 29 s (24 atoms, 98 k-points, spin-polarised, light settings) on 16 vCPUs (AMD EPYC), summing to 63 s.", "r²SCAN relaxation (12 atoms, 243 k-points, 5 steps): 9 s on 16 vCPUs (AMD EPYC).", "r²SCAN single point with band energies (12 atoms, 243 k-points, bands at 198 k-points): 11 s on 16 vCPUs (AMD EPYC).", "Together these used 38 vCPU-minutes."]}}